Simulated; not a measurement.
{"formula": "Ce(IO3)3", "space_group": "P2_1/c", "property": "electric field gradients and quadrupole couplings", "method": {"name": "r²SCAN", "program": "dft", "known_error": "In our tests on 74 crystals, none a known magnet or with a U, 83 quadrupole couplings lay typically 10% from the measured ones, but small ones can be far off, and in four salts with nearly degenerate d orbitals Fe's Mössbauer splittings were mostly 1.6 to 3 times too large."}, "notes": ["The gradients are for atoms at rest. Vzz is the tensor's principal value of largest size. A coupling is the size of eQVzz/h, for the isotope's tabulated quadrupole moment Q (Stone, IAEA, INDC(NDS)-0833, 2021). A site's number counts its element's sites in the structure's order.", "Spin–orbit coupling is left out, which can move the gradients at and beside Ce and I. In our tests it moved some heavy elements' by next to nothing, and Bi's in Bi₂Se₃ by over half.", "The gradients are those of the magnetic state, whose order, uneven filling of the orbitals or slight distortion can give a site a gradient or an asymmetry that the structure's symmetry forbids. Where it makes a site's atoms differ, the largest is given. An NQR line leaves out the hyperfine field of that order, which would split it.", "The remaining notes are on the crystal's structure and ground state.", "r²SCAN leaves the 4f electron of trivalent Ce at the Fermi level, which can make an insulator a metal. A partly filled 4f shell has several states in r²SCAN, and a calculation can end in one that is up to 0.1 eV per atom above the lowest.", "r²SCAN can choose the wrong magnetic order, or give one to a crystal that really has none."], "caution": "The crystal's structure or ground state is in some doubt; see the notes after the results.", "structure": {"cell": {"a": 8.904, "b": 5.999, "c": 16.895, "beta": 114.64}, "sites": [["Ce", "4e", 0.1388, 0.2341, 0.0993], ["I", "4e", 0.0703, 0.1871, 0.35], ["I", "4e", 0.3601, 0.6387, 0.5226], ["I", "4e", 0.415, 0.5929, 0.8008], ["O", "4e", 0.0613, 0.0488, 0.704], ["O", "4e", 0.0938, 0.0914, 0.4571], ["O", "4e", 0.0939, 0.6097, 0.6703], ["O", "4e", 0.136, 0.6002, 0.4908], ["O", "4e", 0.3321, 0.5912, 0.8822], ["O", "4e", 0.3419, 0.1802, 0.2549], ["O", "4e", 0.3595, 0.0854, 0.9476], ["O", "4e", 0.3724, 0.4968, 0.1331], ["O", "4e", 0.4042, 0.0273, 0.1197]], "relaxed_in": "r²SCAN", "starting_structure": "a measured one from the Crystallography Open Database"}, "values": {"sites": {"Ce": {"Vzz_1e21_V_per_m2": null}, "I1": {"Vzz_1e21_V_per_m2": -54.9, "asymmetry": 0.14, "Vzz_axis": "at 58° to its shortest bond (to O)", "isotope": "127I", "quadrupole_coupling_size_MHz": 914, "highest_NQR_line_MHz": 273}, "I2": {"Vzz_1e21_V_per_m2": -57.9, "asymmetry": 0.22, "Vzz_axis": "at 53° to its shortest bond (to O)", "isotope": "127I", "quadrupole_coupling_size_MHz": 962, "highest_NQR_line_MHz": 286}, "I3": {"Vzz_1e21_V_per_m2": -54.0, "asymmetry": 0.13, "Vzz_axis": "at 58° to its shortest bond (to O)", "isotope": "127I", "quadrupole_coupling_size_MHz": 899, "highest_NQR_line_MHz": 269}, "O1": {"Vzz_1e21_V_per_m2": 13.9, "asymmetry": 0.08, "isotope": "17O", "quadrupole_coupling_size_MHz": 8.57, "highest_NQR_line_MHz": 2.57}, "O2": {"Vzz_1e21_V_per_m2": 14.5, "asymmetry": 0.12, "isotope": "17O", "quadrupole_coupling_size_MHz": 8.95, "highest_NQR_line_MHz": 2.68}, "O3": {"Vzz_1e21_V_per_m2": 13.6, "asymmetry": 0.28, "isotope": "17O", "quadrupole_coupling_size_MHz": 8.4, "highest_NQR_line_MHz": 2.48}, "O4": {"Vzz_1e21_V_per_m2": 13.0, "asymmetry": 0.18, "isotope": "17O", "quadrupole_coupling_size_MHz": 8.07, "highest_NQR_line_MHz": 2.4}, "O5": {"Vzz_1e21_V_per_m2": 14.5, "asymmetry": 0.2, "isotope": "17O", "quadrupole_coupling_size_MHz": 9.0, "highest_NQR_line_MHz": 2.68}, "O6": {"Vzz_1e21_V_per_m2": 14.7, "asymmetry": 0.03, "isotope": "17O", "quadrupole_coupling_size_MHz": 9.08, "highest_NQR_line_MHz": 2.72}, "O7": {"Vzz_1e21_V_per_m2": 14.0, "asymmetry": 0.45, "isotope": "17O", "quadrupole_coupling_size_MHz": 8.65, "highest_NQR_line_MHz": 2.5}, "O8": {"Vzz_1e21_V_per_m2": 14.1, "asymmetry": 0.09, "isotope": "17O", "quadrupole_coupling_size_MHz": 8.75, "highest_NQR_line_MHz": 2.62}, "O9": {"Vzz_1e21_V_per_m2": 14.8, "asymmetry": 0.05, "isotope": "17O", "quadrupole_coupling_size_MHz": 9.15, "highest_NQR_line_MHz": 2.74}}}, "ground_state": {"method": "r²SCAN", "program": "dft", "energy_above_hull_meV_per_atom": 19, "magnetic_order": "ferromagnetic", "kind_of_order_is_decided_in_this_method": false}, "notes_on_the_results": {"notes": ["In 10²¹ V/m², Vzz comes out as −9.87 (asymmetry 0.76) at Ce. That isn't given as a value, since the f shell may be partly filled, and this calculation can't be relied on for which of its orbitals are filled.", "By Löwdin's projections, I1's p orbital along the axis of Vzz holds 1.14 electrons, and the two across it 0.83 each on average; I2's p orbital along the axis of Vzz holds 1.15 electrons, and the two across it 0.83 each on average; I3's p orbital along the axis of Vzz holds 1.17 electrons, and the two across it 0.84 each on average. These counts move charge from anions to cations, so they compare only between sites with like neighbours, and to about 0.03 electron. In our tests such counts followed large changes of a gradient, but not always those of about 10%.", "The remaining notes are on the crystal's structure and ground state.", "The magnetic order is undecided, since the lowest states are too close to rank with confidence.", "Beside the open 4f shell of trivalent Ce, the gap in r²SCAN usually opens at the 4f levels, and one of this size was typically a third of HSE06's in our tests."]}, "run_times": {"this_property": ["r²SCAN single point with electric field gradients (52 atoms, 60 k-points, spin-polarised): 13 min on 32 vCPUs (Intel Xeon).", "r²SCAN single point, with its SCF unconverged (52 atoms, 60 k-points, spin-polarised): 11 min on 16 vCPUs (AMD EPYC).", "r²SCAN single point (52 atoms, 60 k-points, spin-polarised): 9.3 min on 32 vCPUs (AMD EPYC).", "Together these used 15 vCPU-hours."]}}